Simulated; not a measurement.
{"formula": "VRhPt6", "space_group": "P4/mmm", "property": "orbital make-up of the electronic states", "method": {"name": "r²SCAN, with Löwdin's projections of the states", "program": "our DFT code", "known_error": "In our tests on 61 crystals, our DFT code and VASP agreed within 0.05 eV on a centre and 1 point on a share nine times in ten, but another choice of orbitals often changes a share by 10 to 60% of itself, and typically moves a centre by 0.1 eV, or by 0.3 for an early metal's d and 0.7 for a metal's p."}, "notes": ["Our DFT code projects the states on free atoms' orbitals, made orthogonal by Löwdin's method, and our own script averages over energy, so counts and shares are approximate.", "A shell's centre is the mean energy of the middle 80% of its filled states, over all its element's atoms, and its marks are the means around their 10% and 90% points. Its count includes its share of the bonds, so a formally empty shell has one too.", "Energies are from the Fermi level, and states are counted down to −12 eV, or −17 for V 3d. A shell may have gaps between its marks, so its centre is a mean and needn't be a level. Weight in a distant band can pull a mark far out, and the centre too.", "Densities of states are of both spins, and are converged to about 5%, except beside narrow peaks and in dips. Those at the Fermi level are averaged over about 0.1 eV, so beside a steep edge they take in its tail.", "The rest of the states lies in shells that aren't named, such as most elements' outer s, or in no orbital, as between the atoms. Most metals' empty p shells aren't projected on, so their neighbours' counts and shares take in part of that weight.", "These states are calculated without spin–orbit coupling, which would split Pt 5d.", "The remaining notes are on the crystal's structure and ground state.", "r²SCAN can give a metal moments that are too large, or that the real one lacks, and can choose the wrong order."], "values": {"filled_shells": {"V 3d": {"electrons_per_atom": 3.7, "centre_eV": -2.3, "lower_mark_eV": -5.8, "upper_mark_eV": -0.2}, "Rh 4d": {"electrons_per_atom": 8.3, "centre_eV": -2.29, "lower_mark_eV": -5.5, "upper_mark_eV": -0.3}, "Pt 5d": {"electrons_per_atom": 8.9, "centre_eV": -3.78, "lower_mark_eV": -6.2, "upper_mark_eV": -1.0}}, "states_at_the_fermi_level_per_eV_per_atom": 1.3, "mean_states_per_eV_per_atom_in_ranges_from_the_fermi_level": {"−1.5 to 0 eV": 1.07, "−0.3 to 0 eV": 1.41, "0 to 0.3 eV": 1.03, "0 to 1.5 eV": 0.76}, "shares_at_the_fermi_level_percent": {"Pt 5d": 62, "Rh 4d": 18, "V 3d": 16, "the rest": 4}, "states_at_the_fermi_level_per_eV_per_atom_of_its_element": {"V 3d": 1.68, "Rh 4d": 1.87, "Pt 5d": 1.07}}, "structure": {"cell": {"a": 3.894, "c": 7.82}, "sites": [["V", "1a", 0, 0, 0], ["Rh", "1b", 0, 0, 0.5], ["Pt", "1c", 0.5, 0.5, 0], ["Pt", "1d", 0.5, 0.5, 0.5], ["Pt", "4i", 0, 0.5, 0.2441]], "relaxed_in": "r²SCAN", "starting_structure": "a calculated one from the Alexandria database"}, "ground_state": {"method": "r²SCAN", "program": "our DFT code", "energy_above_hull_meV_per_atom": 47, "magnetic_order": "antiferromagnetic"}, "notes_on_the_results": {"notes": ["Within 1.5 eV of the Fermi level the density of states, per eV and atom and averaged over about 0.1 eV, is highest (1.42) at −0.10 eV. Within 1.5 eV of the Fermi level it is lowest (0.60) at +1.20 eV."]}, "run_times": {"this_property": ["Our DFT code, r²SCAN single point with density of states, 2 runs (16 atoms, 1,296-point k-mesh for the density of states, spin-polarised): 95 s (700 k-points) and 13 min (245 k-points) on 16 vCPUs."]}}